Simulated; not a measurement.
{"formula": "KScO2", "space_group": "R-3m", "property": "point defect", "of": {"defect": "Zr on Sc's site"}, "method": {"name": "r²SCAN supercell at one k-point, searched from several starting structures in PBEsol, relaxed in VASP, given its energies by single points in our DFT code, corrected for its size, and set against HSE06's band edges", "program": "VASP 6.6.1 for the supercells' structures, with our DFT code for their energies, our DFT code for the band edges and the permittivity, and pydefect 0.10.1 for the correction", "known_error": "Twenty donors' levels were 0.15 eV from measured ones on average, but the seven deeper than 0.1 eV were 0.4 off and the worst 1.4; formation energies were 0.5 eV off for Schottky and Frenkel pairs, nearly all in halides, and a like calculation of neutral oxygen vacancies was 0.8 eV off. All those tests but the oxygen vacancies' had VASP's energies for the supercells, and not our DFT code's. The cells weren't relaxed again in our DFT code, which would usually change the energies only slightly. A capture's relaxation and emission peak are more sensitive to that."}, "notes": ["Charges from +1 to −1 were calculated, in a supercell of 64 atoms whose images lie 9.6 Å apart. There, at one mean-value k-point, away from Γ, VASP relaxed nine defect structures with PBEsol, and then, with r²SCAN, the best at each charge that the defect held. A relaxation stops, often at its first step in the second functional, once it is predicted to gain under 4 meV more in the first or 8 meV in the second, and that gain is counted. One that runs out of steps may have up to 50 meV left. The size correction (after Kumagai and Oba) uses a static permittivity of 8.4 to 19.0 by axis.", "The remaining notes are on the crystal's structure and ground state.", "The gap in r²SCAN is typically 20 to 30% too narrow, by our tests."], "caution": "Some of these results are doubtful; see the notes after them.", "structure": {"cell": {"a": 3.213, "c": 18.314}, "sites": [["K", "3a", 0, 0, 0], ["Sc", "3b", 0, 0, 0.5], ["O", "6c", 0, 0, 0.226]], "relaxed_in": "r²SCAN", "starting_structure": "a calculated one from the Materials Project"}, "values": {"host_band_gap_eV": 5.36, "stable_charges": [1, 0], "further_charges_may_be_stable": true, "transition_levels": [{"charges": "+1/0", "above_valence_band_eV": 4.69, "below_conduction_band_eV": 0.67, "kind": "electron localised at the defect"}], "formation_energy_with_fermi_level_at_valence_band_top_eV": {"+1": -3.87, "0": 0.82}, "formation_energy_with_fermi_level_in_mid_gap_eV": -1.19, "growth_for_these_energies": {"favours_the_defect": "most", "chemical_potentials_from_elements_at_0_K_eV": {"Zr": -1.61, "Sc": -2.28}, "in_equilibrium_with": ["elemental K", "solid Sc₂O₃ from the Materials Project", "solid K₄Zr₅O₁₂ from the Materials Project"]}, "unpaired_electrons": {"+1": 0, "0": 1}, "capture_of_a_carrier": {"charge_before": 0, "captures": "hole", "zero_phonon_line_eV": 4.69, "relaxation_energy_eV": 0.9, "mean_phonon_energy_meV": 68, "huang_rhys_factor": 13.2, "classical_barrier_to_nonradiative_capture_eV": 4.0, "emission_peak_if_radiative_eV": 3.79, "emission_width_at_300_K_eV": 0.63}}, "ground_state": {"method": "r²SCAN", "program": "our DFT code", "energy_above_hull_meV_per_atom": 0, "magnetic_order": "none"}, "notes_on_the_results": {"notes": ["Aligned by the mean electrostatic potential, HSE06's valence-band top lies 0.71 eV below r²SCAN's, and its conduction-band bottom 0.48 eV above r²SCAN's, whose gap is 4.18 eV with the supercell's settings. Unless it is said below, a deep level stays put while those edges move, so its depth changes by that edge's shift.", "The formation energies and levels are from single points in our DFT code with r²SCAN, at the same k-point, on the structures that VASP relaxed: the perfect cell's and the defect's at charges of +1, 0 and −1, and also as the trapped electron distorts it. The elements' energies are our DFT code's too, as the chemical potentials are. The structures, the spins, the orbitals that decide which states count and the relaxation that follows a capture are VASP's. So are r²SCAN's own gap and band edges above, and the energy by which the perfect crystal traps a carrier, which therefore compares only roughly with the energies here.", "At the level (+1/0) the electron is localised on a single Zr (one with 6 O neighbours). Its energy is taken from the orbital that it fills, in the distorted cell with that orbital empty, since r²SCAN would spread it out, and moves with the conduction-band bottom from r²SCAN to HSE06. It isn't known whether the defect can turn negative, since no starting structure put a second electron into the first one's distortion.", "At a charge of +1, it has 6 O at 2.12 Å, where Sc had 6 O at 2.15 Å. At a charge of 0 the defect has the localised electron. 59% of its orbital is on one Zr. The Zr's 6 bonds to O, of 2.12 Å, lengthen by 0.06 Å.", "At a charge of 0 the defect can capture a hole from the valence-band top, which frees 4.69 eV. The atoms then move, by 1.1 amu^½ Å in mass-weighted distance, and give 0.90 eV to phonons, so the emission peaks at 3.79 eV. Of that relaxation, 0.42 eV is the correction for the cell's size, mostly for the ions' polarisation beyond it. The motion and its forces are only those within the cell. By the forces that set off that motion, the phonons' mean energy is 68 meV, and so the Huang–Rhys factor is 13. That makes the band 0.58 eV wide at half its height in the cold, and 0.63 eV at 300 K. The two states' parabolas cross 4.0 eV up, which is the classical barrier to capture without light. Any error in HSE06's gap passes into these energies. Stiff modes rule the phonons' mean energy, so the Huang–Rhys factor is a lower bound. This isn't the light of a transition within Zr's own d or f shells, which wasn't calculated. The hole is taken from its band's edge, though by this method it first traps itself in this crystal, by 0.43 eV, which would lower the zero-phonon line by as much. In our tests in GaN, this method's emission peaks were 0.15 to 0.9 eV too low.", "Where Zr has a partly filled d or f shell, its levels are less sure, since r²SCAN misplaces such a shell. At a charge of −1 the extra electrons spread widely from each of the search's usual starting structures that settled in PBEsol, whose conduction band lies too low. So three distorted starting structures were relaxed again at a k-point where that band lies 0.40 eV higher. None gave a settled structure with those electrons localised in the gap. A DX centre isn't ruled out.", "O₂ is taken as no richer than at 1000 K and 1 bar, and all else is at 0 K. With the Fermi level less than 3.87 eV above the valence-band top its energy is below zero, so it would form until it had pushed the Fermi level back.", "Only the nearest neighbours are listed, so longer bonds may be left out. HSE06 often makes so wide a gap too narrow, by a few tenths of an eV or, in the widest, by over 2 eV, so levels may lie further from one edge or both than is given, and one just inside the true gap may be missed. The edges' error also passes into the formation energies of charged states, and of those with a shallow or localised carrier."]}, "run_times": {"this_property": ["Our DFT code, r²SCAN single point (4 atoms, 196 k-points): 2 s on 4 vCPUs (AMD EPYC).", "Our DFT code, HSE06 single point with band energies (4 atoms, 100 k-points, bands at 4 k-points): 77 s on 16 vCPUs (Intel Xeon).", "Our DFT code, r²SCAN single point with band energies (4 atoms, 432 k-points, bands at 4 k-points): 4 s on 4 vCPUs (AMD EPYC).", "Our DFT code, r²SCAN DFPT Γ-point phonons, permittivity and Born charges with their ground state (4 atoms, 196 k-points, further k-points of its own for the field's response): 13 s on 4 vCPUs (AMD EPYC).", "pydefect, finite-size charge corrections, 15 runs: 2 to 6 s each on 4 vCPUs (AMD EPYC), summing to 44 s.", "Our DFT code, r²SCAN single point, 5 runs (64 atoms, 1 k-point): from 16 s to 37 s (spin-polarised) on 4 vCPUs (Intel Xeon), summing to 1.9 min.", "Our DFT code, r²SCAN single point with band energies (4 atoms, 432 k-points, bands at 26 k-points): 20 s on 4 vCPUs (Intel Xeon).", "Its runs, timed or not, include those on the perfect crystal, and any on an element, but not those behind its hull of competing phases."]}}